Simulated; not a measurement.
{"molecule": "BF(NH2)2", "what": "How diaminofluoroborane ionises, takes up an electron and breaks into ions, in the gas", "formula": "H4BFN2", "ligands": {"NH2": "amido"}, "about": "Each species is calculated as one molecule in vacuum, in its lowest form found. Molecules are chosen to fill series, and some have never been made.", "series": ["The ions of MF(NH2)2, in the gas", "The ions of B(NH2)2X, in the gas", "The ions of BFX2, in the gas", "The ions of BF₃₋ₙ(NH2)ₙ, in the gas", "The ions of BF(NH2)ₙ, in the gas", "Ions by the loss of F from MF(NH2)2, in the gas", "Ions by the loss of X from B(NH2)2X, in the gas", "Ions by the loss of F from BFX2, in the gas", "Ions by the loss of F from BF₃₋ₙ(NH2)ₙ, in the gas", "Ions by the loss of F from BF(NH2)ₙ, in the gas", "Ions by the loss of NH2 from MF(NH2)2, in the gas", "Ions by the loss of NH2 from B(NH2)2X, in the gas", "Ions by the loss of X from BFX2, in the gas", "Ions by the loss of NH2 from BF₃₋ₙ(NH2)ₙ, in the gas"], "method": {"program": "PySCF 2.15.1, with density fitting. Our own code converges most of its orbitals, by direct minimisation, moves the atoms, and does some of its sums in a faster order.", "structures": "Relaxed in ωB97X-D3(BJ) and def2-TZVP (def2-SVP on C and H past 12 atoms), with core potentials beyond Kr, and with diffuse s and p functions for an anion. Differences of its forces gave the harmonic vibrations. Hirshfeld's charges and spins rest on spherical, spin-restricted Hartree–Fock atoms in their ground configurations, with fractional fillings.", "search": "A neutral's shapes, conformers and spins were searched with the learned potential OrbMol-v2, and then with DFT. Each ion was relaxed in its likely spins, first in def2-SVP, from the neutral's structure, from forms that the potential proposed and, with up to 8 atoms, from stretched and bent ones. It's the lowest form that any start reached, even if its bonds changed. Other isomers weren't searched for, and may lie lower.", "energies": "Differences of single points on those structures, with all electrons and scalar relativity (X2C), in x2c-TZVPPall with diffuse s, p and d functions (on H, x2c-TZVPall with a diffuse s). Each electronic state is the lowest found in ωB97X-D3(BJ), and the other methods start from it. Open shells are unrestricted, and so is a singlet where that was found to lower it. The main method is ωB97M-V, whose VV10 term is added after convergence, and B2GP-PLYP is a double hybrid. Each species has the spin that is lowest in ωB97M-V, unless all three other functionals put another lower. PBE0, and r²SCAN more so, tend to spread a hole or an extra electron too widely, which makes such ions too stable. An anion counts only if it holds its electron, in ωB97M-V and at its own structure, since the energy of one that doesn't depends on the basis.", "CCSD(T)": "On BHandHLYP's determinant of the same state, in x2c-QZVPPall with diffuse s to f functions (on H, x2c-TZVPPall with diffuse s and p). The empty orbitals are cut to the natural ones with fillings over about 10⁻⁴, and MP2 adds the rest. The valence is correlated, with the outer core of groups 1 to 12 and the filled d shell of groups 13 and 14. It isn't extrapolated to a complete basis.", "shared_terms": "Every method's value includes the same spin–orbit shift, from two-component X2C with Boettger's screening, in a split-valence basis, with 30% exact and 70% non-collinear Slater exchange, whose spin part is scaled where a transition metal's spin would otherwise change. In tests that scaling itself lowered a state by up to 0.14 eV (2% of an ionisation energy), and which states had it isn't recorded. The shift can also miss much of a degenerate level's lowering, which matters most in small radicals of heavy metals. Adiabatic values and thresholds are for 0 K, with the same unscaled zero-point energies. Vertical ones have none. An affinity is positive where the anion lies below the neutral.", "neutrals_whose_search_was_refined_in_PBE0-D3(BJ)_in_dft": ["B(NH2)2", "NH2"]}, "checks_against_measurements": ["On 58 measured vertical ionisation energies of main-group molecules (all closed-shell, and mostly halides, hydrides and organics), ωB97M-V is off by a mean of 0.14 eV (1.3%), which passes the limit of 3% that was set beforehand, as do its trends. Its mean signed error is -0.7%, and its largest is 0.64 eV. Its differences between related molecules are 8% off, and 123 of the 123 that are clearly not zero have the right sign. The other methods' mean errors are PBE0-D3(BJ) 2.6% on 58, r²SCAN-D4 3.9% on 58, B2GP-PLYP-D3(BJ) 1.5% on 58, CCSD(T) 0.8% on 57.", "On 34 measured adiabatic ionisation energies of main-group molecules (mostly small hydrides, halides and alkyls, and none of Ga, In, Sn or Zn), ωB97M-V is off by a mean of 0.16 eV (1.6%), which passes the limit of 3% that was set beforehand, as do its trends. It had no case like this one, so this counts as unchecked.", "On 16 measured thresholds of dissociative ionisation (of halomethanes, three hydrides and three carbonyls), ωB97M-V is off by a mean of 0.25 eV (2.1%), which passes the limit of 3% that was set beforehand, as do its trends. It had no case like this one, so this counts as unchecked.", "Vertical affinities and the other thresholds have no check of their own."], "check_of_the_search": "120 of these molecules, of up to 25 atoms, were drawn at random and calculated again from other starts, with twice the search. Of 63 main-group ones, 59 kept their ionisation energies and adiabatic affinity within 0.05 eV (about 0.5% of an ionisation energy), and in 1 a value changed by over 0.2 eV or only one search found the ion. Of 57 with a transition metal, 54 kept their ionisation energies and adiabatic affinity within 0.05 eV (about 0.5% of an ionisation energy), and in none a value changed by over 0.2 eV or only one search found the ion.", "check_in_a_second_code": "Psi4 1.11 repeated ωB97M-V's single points for 56 small molecules drawn at random, from its own first guess and with no search for the electronic state. Of 99 adiabatic ionisation energies and affinities, 88 agree within 0.02 eV (about 0.2% of an ionisation energy, or 1% of an affinity), and 9 differ by over 0.1 eV. In 8 of those Psi4's total energies are the higher, as they would be if it stopped in a higher state. The median difference is 0.3 meV. ", "ionisation": {"vertical_ionisation_energy": {"eV": {"ωB97M-V": 9.78, "PBE0-D3(BJ)": 9.55, "r²SCAN-D4": 9.38, "B2GP-PLYP-D3(BJ)": 9.77, "CCSD(T)": 9.88}, "agreement": "They agree on its sign, and span 0.50 eV (5% of ωB97M-V's).", "of_which_eV": {"spin–orbit": 0.0}}, "adiabatic_ionisation_energy": {"eV": {"ωB97M-V": 9.65, "PBE0-D3(BJ)": 9.42, "r²SCAN-D4": 9.26, "B2GP-PLYP-D3(BJ)": 9.64, "CCSD(T)": 9.74}, "agreement": "They agree on its sign, and span 0.48 eV (5% of ωB97M-V's).", "of_which_eV": {"zero-point": -0.02, "spin–orbit": 0.0}}, "the_ion's_relaxation_from_the_neutral's_structure_in_ωB97M-V_eV": -0.1, "the_orbital_that_is_emptied_in_ωB97M-V": {"percent_on": {"N 2p": 100}, "rms_radius_Å": 1.6, "without_that_electron_it_is_a": "doublet"}}, "attachment": {"notes": ["At the neutral's structure, BF(NH2)2⁻ isn't bound in these calculations, so no vertical affinity is given.", "No form of BF(NH2)2⁻ was found that holds its electron and lies less than 1 eV above BF(NH2)2, in ωB97X-D3(BJ) and without zero-point energy."]}, "breaking": {"a_threshold_is": "The least energy that an electron has to bring, for two parts at rest in their lowest forms. An ion can appear later than that, since no barrier or rate of breaking is calculated, and attachment happens only at the molecule's resonances, which aren't calculated either. A negative threshold means that the step gives out energy. To break a bond into neutrals or an ion pair, an electron usually has to excite the molecule first, which can take several eV more than the energy given. Only the breaks that are listed were calculated, and another, such as one within a ligand or the loss of H2 or HX, may need less.", "breaks": [{"parts": [{"species": "B(NH2)2", "name": "diamidoboron", "spins": {"B(NH2)2": "doublet", "B(NH2)2⁺": "singlet", "B(NH2)2⁻": "singlet"}, "in_ωB97M-V_eV": {"adiabatic ionisation energy": 5.65, "adiabatic electron affinity": 0.06}}, {"species": "F", "name": "fluorine atom", "spins": {"F": "doublet", "F⁺": "triplet", "F⁻": "singlet"}, "in_ωB97M-V_eV": {"adiabatic ionisation energy": 17.43, "adiabatic electron affinity": 3.34}}], "thresholds": [{"bond dissociation energy at 0 K": "BF(NH2)2 → B(NH2)2 + F", "eV": {"ωB97M-V": 7.27, "PBE0-D3(BJ)": 7.01, "r²SCAN-D4": 7.02, "B2GP-PLYP-D3(BJ)": 7.16, "CCSD(T)": 7.22}, "agreement": "They agree on its sign, and span 0.26 eV (4% of ωB97M-V's).", "of_which_eV": {"zero-point": -0.14, "spin–orbit": 0.0}}, {"dissociative ionisation": "e⁻ + BF(NH2)2 → B(NH2)2⁺ + F + 2 e⁻", "eV": {"ωB97M-V": 12.92, "PBE0-D3(BJ)": 12.9, "r²SCAN-D4": 12.98, "B2GP-PLYP-D3(BJ)": 12.94, "CCSD(T)": 13.05}, "agreement": "They agree on its sign, and span 0.15 eV (1% of ωB97M-V's).", "of_which_eV": {"zero-point": -0.1, "spin–orbit": 0.0}, "dissociation_energy_of_BF(NH2)2⁺_into_these_in_ωB97M-V_eV": 3.27}, {"dissociative ionisation": "e⁻ + BF(NH2)2 → B(NH2)2 + F⁺ + 2 e⁻", "eV": {"ωB97M-V": 24.7, "PBE0-D3(BJ)": 24.44, "r²SCAN-D4": 24.55, "B2GP-PLYP-D3(BJ)": 24.53, "CCSD(T)": 24.55}, "agreement": "They agree on its sign, and span 0.26 eV (1% of ωB97M-V's).", "of_which_eV": {"zero-point": -0.14, "spin–orbit": 0.0}, "dissociation_energy_of_BF(NH2)2⁺_into_these_in_ωB97M-V_eV": 15.05}, {"dissociative attachment": "e⁻ + BF(NH2)2 → B(NH2)2⁻ + F", "eV": {"ωB97M-V": 7.22, "PBE0-D3(BJ)": 7.11, "r²SCAN-D4": 7.15, "B2GP-PLYP-D3(BJ)": 7.19, "CCSD(T)": 7.07}, "agreement": "They agree on its sign, and span 0.15 eV (2% of ωB97M-V's).", "of_which_eV": {"zero-point": -0.21, "spin–orbit": 0.0}}, {"dissociative attachment": "e⁻ + BF(NH2)2 → B(NH2)2 + F⁻", "eV": {"ωB97M-V": 3.94, "PBE0-D3(BJ)": 3.79, "r²SCAN-D4": 3.74, "B2GP-PLYP-D3(BJ)": 3.81, "CCSD(T)": 3.88}, "agreement": "They agree on its sign, and span 0.20 eV (5% of ωB97M-V's).", "of_which_eV": {"zero-point": -0.14, "spin–orbit": 0.0}}, {"ion pair": "e⁻ + BF(NH2)2 → B(NH2)2⁺ + F⁻ + e⁻", "eV": {"ωB97M-V": 9.59, "PBE0-D3(BJ)": 9.68, "r²SCAN-D4": 9.69, "B2GP-PLYP-D3(BJ)": 9.59, "CCSD(T)": 9.71}, "agreement": "They agree on its sign, and span 0.12 eV (1% of ωB97M-V's).", "of_which_eV": {"zero-point": -0.1, "spin–orbit": 0.0}}]}, {"parts": [{"species": "BF(NH2)", "name": "amidofluoroboron", "spins": {"BF(NH2)": "doublet", "BF(NH2)⁺": "singlet", "BF(NH2)⁻": "singlet"}, "in_ωB97M-V_eV": {"adiabatic ionisation energy": 7.04, "adiabatic electron affinity": 0.49}}, {"species": "NH2", "name": "amino radical", "spins": {"NH2": "doublet", "NH2⁺": "triplet", "NH2⁻": "singlet"}, "in_ωB97M-V_eV": {"adiabatic ionisation energy": 11.11, "adiabatic electron affinity": 0.67}}], "thresholds": [{"bond dissociation energy at 0 K": "BF(NH2)2 → BF(NH2) + NH2", "eV": {"ωB97M-V": 5.64, "PBE0-D3(BJ)": 5.42, "r²SCAN-D4": 5.25, "B2GP-PLYP-D3(BJ)": 5.5, "CCSD(T)": 5.54}, "agreement": "They agree on its sign, and span 0.39 eV (7% of ωB97M-V's).", "of_which_eV": {"zero-point": -0.26, "spin–orbit": 0.0}}, {"dissociative ionisation": "e⁻ + BF(NH2)2 → BF(NH2)⁺ + NH2 + 2 e⁻", "eV": {"ωB97M-V": 12.68, "PBE0-D3(BJ)": 12.7, "r²SCAN-D4": 12.59, "B2GP-PLYP-D3(BJ)": 12.67, "CCSD(T)": 12.74}, "agreement": "They agree on its sign, and span 0.15 eV (1% of ωB97M-V's).", "of_which_eV": {"zero-point": -0.26, "spin–orbit": 0.0}, "dissociation_energy_of_BF(NH2)2⁺_into_these_in_ωB97M-V_eV": 3.03}, {"dissociative ionisation": "e⁻ + BF(NH2)2 → BF(NH2) + NH2⁺ + 2 e⁻", "eV": {"ωB97M-V": 16.74, "PBE0-D3(BJ)": 16.51, "r²SCAN-D4": 16.33, "B2GP-PLYP-D3(BJ)": 16.58, "CCSD(T)": 16.67}, "agreement": "They agree on its sign, and span 0.41 eV (2% of ωB97M-V's).", "of_which_eV": {"zero-point": -0.32, "spin–orbit": 0.0}, "dissociation_energy_of_BF(NH2)2⁺_into_these_in_ωB97M-V_eV": 7.09}, {"dissociative attachment": "e⁻ + BF(NH2)2 → BF(NH2)⁻ + NH2", "eV": {"ωB97M-V": 5.15, "PBE0-D3(BJ)": 5.15, "r²SCAN-D4": 5.03, "B2GP-PLYP-D3(BJ)": 5.18, "CCSD(T)": 5.07}, "agreement": "They agree on its sign, and span 0.15 eV (3% of ωB97M-V's).", "of_which_eV": {"zero-point": -0.32, "spin–orbit": 0.0}}, {"dissociative attachment": "e⁻ + BF(NH2)2 → BF(NH2) + NH2⁻", "eV": {"ωB97M-V": 4.97, "PBE0-D3(BJ)": 4.88, "r²SCAN-D4": 4.71, "B2GP-PLYP-D3(BJ)": 4.86, "CCSD(T)": 4.82}, "agreement": "They agree on its sign, and span 0.26 eV (5% of ωB97M-V's).", "of_which_eV": {"zero-point": -0.27, "spin–orbit": 0.0}}, {"ion pair": "e⁻ + BF(NH2)2 → BF(NH2)⁺ + NH2⁻ + e⁻", "eV": {"ωB97M-V": 12.0, "PBE0-D3(BJ)": 12.16, "r²SCAN-D4": 12.06, "B2GP-PLYP-D3(BJ)": 12.03, "CCSD(T)": 12.02}, "agreement": "They agree on its sign, and span 0.16 eV (1% of ωB97M-V's).", "of_which_eV": {"zero-point": -0.27, "spin–orbit": 0.0}}]}], "notes": ["In ωB97M-V the lowest dissociative ionisation here is e⁻ + BF(NH2)2 → BF(NH2)⁺ + NH2 + 2 e⁻, at 12.68 eV. It's the lowest in the other methods too.", "In ωB97M-V the lowest dissociative attachment here is e⁻ + BF(NH2)2 → B(NH2)2 + F⁻, at 3.94 eV. It's the lowest in the other methods too."]}, "structures": [{"species": "BF(NH2)2", "spin": "singlet", "starts_relaxed": {"by the learned potential": 32, "by DFT": 3}, "in_ωB97X-D3(BJ)": {"parts": [{"part": "B", "count": 1, "Hirshfeld_charge_e": 0.25}, {"part": "F", "count": 1, "distances_Å": {"B–F": 1.357}, "Hirshfeld_charge_e": -0.18}, {"part": "NH2", "count": 2, "distances_Å": {"B–N": 1.415}, "Hirshfeld_charge_e": -0.04}], "angles_degrees": {"F–B–N": [118], "N–B–N": [125]}, "zero_point_energy_eV": 1.645, "harmonic_wavenumbers_cm⁻¹": "276 327 364 370 425 547 648 859 869 925 1392 1431 1637 1639 3655 3659 3755 3755", "atoms_Å": "B 0.000 0.000 0.000; F 0.076 -1.301 0.380; N 0.809 0.416 -1.084; H 1.420 -0.226 -1.556; H 0.828 1.352 -1.445; N -0.884 0.841 0.716; H -1.023 1.814 0.515; H -1.439 0.488 1.476"}}, {"species": "BF(NH2)2⁺", "spin": "doublet", "⟨S²⟩_in_ωB97M-V": 0.77, "starts_relaxed": {"by the learned potential": 26, "by DFT": 7}, "in_ωB97X-D3(BJ)": {"parts": [{"part": "B", "count": 1, "Hirshfeld_charge_e": 0.37, "Hirshfeld_spin": -0.01}, {"part": "F", "count": 1, "distances_Å": {"B–F": 1.313}, "Hirshfeld_charge_e": -0.11, "Hirshfeld_spin": -0.02}, {"part": "NH2", "count": 2, "distances_Å": {"B–N": 1.43}, "Hirshfeld_charge_e": 0.37, "Hirshfeld_spin": 0.51}], "angles_degrees": {"F–B–N": [122], "N–B–N": [116]}, "zero_point_energy_eV": 1.622, "harmonic_wavenumbers_cm⁻¹": "306 357 375 521 539 781 789 800 856 884 941 1502 1594 1647 3508 3526 3619 3623", "atoms_Å": "B 0.000 0.000 0.000; F 0.068 -1.257 0.372; N 0.786 0.514 -1.079; H 1.432 -0.080 -1.596; H 0.765 1.475 -1.403; N -0.867 0.933 0.655; H -0.959 1.912 0.404; H -1.458 0.651 1.435"}}], "run_times": ["search over shapes, conformers and spins, with the learned potential OrbMol-v2, 2 runs (5 to 8 atoms): 19 to 26 s each on 4 vCPUs (AMD EPYC).", "ωB97X-D3(BJ) relaxations of a neutral species, with its vibrations, and its single points in four functionals and with spin–orbit coupling, and its ions at that structure, its Hartree–Fock orbitals and its dipole in small fields, in PySCF, 5 runs (1 to 8 atoms): 14 to 252 s each on 4 vCPUs (AMD EPYC).", "CCSD(T) in a quadruple-zeta basis, in PySCF, 2 runs (8 atoms): 117 to 183 s each on 8 vCPUs (AMD EPYC, Intel Xeon).", "search over the ions' shapes, conformers and spins, with the learned potential OrbMol-v2, 4 runs (3 to 8 atoms): 16 to 31 s each on 4 vCPUs (AMD EPYC).", "ωB97X-D3(BJ) relaxations of a cation, with its vibrations, and its single points in four functionals and with spin–orbit coupling, in PySCF, 5 runs (1 to 8 atoms): 10 to 241 s each on 4 vCPUs (AMD EPYC, Intel Xeon).", "ωB97X-D3(BJ) relaxations of an anion, in PySCF (8 atoms): 171 s on 4 vCPUs (Intel Xeon).", "CCSD(T) in a quadruple-zeta basis, in PySCF, 12 runs (1 to 7 atoms): 7 to 129 s each on 4 vCPUs (AMD EPYC).", "ωB97X-D3(BJ) relaxations of an anion, with its vibrations, and its single points in four functionals and with spin–orbit coupling, in PySCF, 4 runs (1 to 7 atoms): 13 to 154 s each on 4 vCPUs (AMD EPYC, Intel Xeon)."]}